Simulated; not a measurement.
{"formula": "Cu2ZnTiS4", "space_group": "I-42m", "property": "elastic stiffness", "method": {"name": "r²SCAN, from the stresses under strains of about 1% with the atoms relaxed, at 0 K", "program": "dft", "known_error": "In our tests of r²SCAN on semiconductors and insulators without moments, the bulk modulus was typically 6% from the measured one (167 crystals), and the shear modulus 4%, mostly too high (57)."}, "notes": ["The constants are the independent ones, in Voigt's notation, with x along a and y in the plane of a and b.", "The first three moduli are a polycrystal's, as Hill's means of Reuss's and Voigt's bounds, and they give the sound speeds and the Debye temperature. The hydrostatic bulk modulus is a single crystal's, in the limit of zero pressure. The minimum conductivity is Cahill's estimate of what vibrations alone would carry in the same solid fully disordered, at high temperature, and isn't the crystal's.", "An elastically stable crystal can still have unstable vibrations.", "The remaining notes are on the crystal's structure and ground state.", "r²SCAN puts Cu's and Ag's filled d levels too high, so such a compound's gap is typically 0.6 to 1.1 eV too narrow, and can close."], "values": {"bulk_modulus_GPa": 84.3, "shear_modulus_GPa": 23.8, "young_modulus_GPa": 65.2, "poisson_ratio": 0.37, "elastically_stable": true, "elastic_constants_GPa": {"C11": 107, "C12": 77.8, "C13": 71.7, "C33": 103, "C44": 29.3, "C66": 35.0}, "density_g_per_cm3": 4.06, "hydrostatic_bulk_modulus_GPa": 84.1, "bulk_modulus_bounds_GPa": [84.1, 84.4], "shear_modulus_bounds_GPa": [22.4, 25.1], "universal_anisotropy_index": 0.6, "bulk_over_shear_modulus": 3.54, "young_moduli_along_x_y_z_GPa": [43.7, 43.7, 47.0], "linear_compressibilities_along_x_y_z_per_TPa": [3.55, 3.55, 4.78], "longitudinal_sound_speed_km_per_s": 5.34, "transverse_sound_speed_km_per_s": 2.42, "mean_sound_speed_km_per_s": 2.73, "debye_temperature_K": 305, "minimum_lattice_thermal_conductivity_W_per_m_K": 0.8}, "structure": {"cell": {"a": 5.353, "c": 10.512}, "sites": [["Cu", "4d", 0, 0.5, 0.25], ["Zn", "2a", 0, 0, 0], ["Ti", "2b", 0, 0, 0.5], ["S", "8i", 0.2464, 0.2464, 0.3727]], "relaxed_in": "r²SCAN", "starting_structure": "a calculated one from the Alexandria database"}, "ground_state": {"method": "r²SCAN", "program": "dft", "energy_above_hull_meV_per_atom": 37, "magnetic_order": "none"}, "run_times": {"this_property": ["r²SCAN relaxation in a fixed cell for the elastic constants, 4 runs (8 atoms, 392 k-points): from 16 s to 25 s (both of those: 4 steps) on 16 vCPUs (AMD EPYC), summing to 78 s."]}}